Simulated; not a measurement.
{"formula": "KLuMgTe3", "space_group": "Cmcm", "property": "Bader charges", "method": {"name": "r²SCAN+rVV10, with Bader's analysis of the density", "program": "our DFT code", "known_error": "In our tests on over 100 crystals, our DFT code's and VASP's mean charges of an element differed by 0.01 e in the median, and by about 0.3 e at most, in perchlorates, where our DFT code's match a calculation with all the electrons."}, "notes": ["Sites are numbered by element in the order of the structure's list, and are given only where an element's atoms differ by 0.05 e or more.", "A Bader charge is not an oxidation state: in a salt it's usually smaller, and in an alloy it also counts how the atoms share the space.", "Our own script averages the atoms' charges, and gives any maximum of the density on a bond between two like atoms of a non-metal or metalloid to those atoms.", "The values leave out spin–orbit coupling.", "The remaining notes are on the crystal's structure and ground state.", "The gap in r²SCAN+rVV10 is typically 20 to 30% too narrow, by our tests.", "With spin–orbit coupling a gap in r²SCAN+rVV10 is usually too narrow, so it needn't be nearer the real one than the gap without."], "values": {"mean_charges_e": {"K": 0.82, "Lu": 1.82, "Mg": 1.6, "Te": -1.41}, "charges_of_unlike_sites_e": {"Te1": -1.48, "Te2": -1.38}, "mean_basin_volumes_Å3": {"K": 22.9, "Lu": 16.1, "Mg": 6.8, "Te": 50.7}}, "structure": {"cell": {"a": 4.413, "b": 15.486, "c": 11.585}, "sites": [["K", "4c", 0, 0.2494, 0.25], ["Lu", "4a", 0, 0, 0], ["Mg", "4c", 0, 0.5355, 0.25], ["Te", "4c", 0, 0.927, 0.25], ["Te", "8f", 0, 0.3694, 0.5514]], "relaxed_in": "r²SCAN+rVV10", "starting_structure": "a calculated one from the Open Quantum Materials Database"}, "ground_state": {"method": "r²SCAN+rVV10", "program": "our DFT code", "energy_above_hull_meV_per_atom": 31, "magnetic_order": "none"}, "run_times": {"this_property": ["Our DFT code, r²SCAN+rVV10 single point with Bader charges (12 atoms, 120 k-points): 52 s on 4 vCPUs (Intel Xeon)."]}}